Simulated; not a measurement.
{"series": "Al in place of Pt at the dislocations of Pt", "what_changes": "the dislocation", "about": "These values are gathered from the members' own records, and the series may have further members that aren't given here. A pair of members is compared in the methods that have both. The methods disagree on it if two put it in opposite orders, each by more than any stated margin, and it's otherwise too close to tell if one is within that margin. Signs are counted likewise. A percentage is null where the mean size is within the margin. Agreement between methods doesn't show that they're right.", "quantities": [{"quantity": "the binding energy at the best place found, in eV (positive for attraction)", "methods_and_checks": ["Plane-wave PAW DFT, on periodic arrays of dislocations 1 to 4 nm apart. PBEsol relaxed the structures, or RPBE those of Fe, Co and Ni, and the other methods are single points. This kind of calculation narrowly missed its check against measurements. r²SCAN gave 9 of 13 bindings within a factor of 1.5 (median error 18%), while H in Al, N in Fe, O in Ta and Ag in Al were 36 to 70% too weak. Differences between like cases had 13 of 16 signs right, but a median error of 53%, where 50% was allowed. That covers only the hosts Al, Fe, Ni, Cu, Ag, Ta and W."], "members": [{"member": "1/2⟨110⟩ edge dislocation", "PBEsol": 0.06, "r²SCAN": 0.02, "RPBE": 0.04}, {"member": "1/2⟨110⟩ 60° dislocation", "note": "Its record lists doubts.", "PBEsol": 0.02, "r²SCAN": 0.01, "RPBE": 0.02}], "agreement": {"margin": 0.03, "all methods": {"on_each_member's_sign": {"agree": 0, "disagree": 0, "too_close_to_tell": 2}, "on_each_pair's_order": {"agree": 0, "disagree": 0, "too_close_to_tell": 1}}, "r²SCAN against PBEsol": {"on_each_member's_sign": {"agree": 0, "disagree": 0, "too_close_to_tell": 2}, "on_each_pair's_order": {"agree": 0, "disagree": 0, "too_close_to_tell": 1}, "mean_difference": -0.025, "mean_absolute_difference_as_percent_of_the_mean_size": 62.5, "mean_absolute_difference_in_changes_between_members_as_percent_of_their_mean_size": 75.0}, "RPBE against PBEsol": {"on_each_member's_sign": {"agree": 1, "disagree": 0, "too_close_to_tell": 1}, "on_each_pair's_order": {"agree": 0, "disagree": 0, "too_close_to_tell": 1}, "mean_difference": -0.01, "mean_absolute_difference_as_percent_of_the_mean_size": 25.0, "mean_absolute_difference_in_changes_between_members_as_percent_of_their_mean_size": 50.0}}}]}